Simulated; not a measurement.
{"formula": "C11H17N3O3", "space_group": "Pc", "property": "refractive index and optical absorption", "method": {"name": "r²SCAN+rVV10 by independent particles, moved to HSE06's gap, without excitons, local fields, phonons or spin–orbit coupling", "program": "dft", "known_error": "In our tests on three crystals of molecules or rare-gas atoms the refractive index was 6 to 9% too high, partly because their relaxed cells are denser than the measured ones."}, "notes": ["Local fields, which are strong in a molecule or a molecular ion, would lower the index most along its bonds, and can halve the birefringence, though they hardly changed a carbonate's.", "The onsets rest on HSE06's gap, which is too narrow in such crystals, and leave out excitons, which lower a real edge and so take back much of that error, or reverse it. In our two tests, that gap lay 0.3 and 0.4 eV above the measured edge of absorption.", "The remaining notes are on the crystal's structure and ground state.", "In a crystal of molecules, the gap in r²SCAN+rVV10 was typically 35 to 45% narrower than by G₀W₀ in our tests."], "caution": "The crystal's structure or ground state is in some doubt; see the notes after the results.", "structure": {"cell": {"a": 3.859, "b": 8.301, "c": 17.117, "beta": 100.37}, "sites": [["C", "2a", 0, 0.0045, 0], ["C", "2a", 0.0746, 0.1719, 0.9868], ["C", "2a", 0.0624, 0.1151, 0.4434], ["C", "2a", 0.2783, 0.3744, 0.8995], ["C", "2a", 0.2744, 0.0949, 0.8627], ["C", "2a", 0.2784, 0.1881, 0.3235], ["C", "2a", 0.4752, 0.4729, 0.1999], ["C", "2a", 0.5689, 0.442, 0.628], ["C", "2a", 0.676, 0.2686, 0.6472], ["C", "2a", 0.8221, 0.0723, 0.1332], ["C", "2a", 0.8695, 0.9567, 0.0693], ["H", "2a", 0.0343, 0.2402, 0.2915], ["H", "2a", 0.2167, 0.4486, 0.9473], ["H", "2a", 0.1139, 0.4092, 0.8435], ["H", "2a", 0.2788, 0.4594, 0.725], ["H", "2a", 0.4357, 0.2827, 0.3566], ["H", "2a", 0.3439, 0.4443, 0.5789], ["H", "2a", 0.3681, 0.3537, 0.1835], ["H", "2a", 0.422, 0.1311, 0.282], ["H", "2a", 0.455, 0.2013, 0.6626], ["H", "2a", 0.5539, 0.389, 0.8946], ["H", "2a", 0.6312, 0.165, 0.1096], ["H", "2a", 0.7055, 0.4594, 0.247], ["H", "2a", 0.7422, 0.0108, 0.1832], ["H", "2a", 0.7809, 0.5067, 0.6067], ["H", "2a", 0.8358, 0.2698, 0.5332], ["H", "2a", 0.8886, 0.2615, 0.6991], ["H", "2a", 1.067, 0.1369, 0.1534], ["O", "2a", 0.0029, 0.2618, 0.4481], ["O", "2a", 0.0302, 0.2837, 0.0311], ["O", "2a", 0.3941, 0.1342, 0.8038], ["N", "2a", 0.2072, 0.2068, 0.9172], ["N", "2a", 0.2026, 0.0641, 0.3783], ["N", "2a", 0.7918, 0.196, 0.5788]], "relaxed_in": "r²SCAN+rVV10", "starting_structure": "a measured one from the Crystallography Open Database"}, "values": {"refractive_index_at_long_wavelengths": 1.72, "electronic_permittivity": 2.96, "refractive_index_at_589_nm": 1.76, "refractive_index_at_589_nm_by_polarisation": {"at 32° from a": 1.54, "along b": 1.83, "at 22° from c": 1.89}, "birefringence_at_long_wavelengths": 0.301, "birefringence_at_589_nm": 0.347, "abbe_number": 24, "onset_of_direct_absorption_at_1_per_μm_eV": 4.42, "onset_above_band_gap_eV": 0.2, "onset_of_direct_absorption_at_10_per_μm_eV": 4.42, "direct_absorption_at_589_nm_per_μm": 0, "efficiency_of_an_ideal_solar_cell_0.5_μm_thick_by_direct_absorption_percent": 0.0}, "ground_state": {"method": "r²SCAN+rVV10", "program": "dft", "energy_above_hull_meV_per_atom": 124, "magnetic_order": "none"}, "notes_on_the_results": {"notes": ["Every transition is moved up by 0.82 eV, which makes the least direct gap 4.42 eV, as in HSE06. The band gap in HSE06 is 4.22 eV, and without phonons nothing is absorbed between the two.", "The transition across r²SCAN+rVV10's least direct gap, at Γ, is allowed: its Kane energy 2|p|²/m is 1.17 eV, as a mean over polarisations. Several states lie at each end, and the Kane energy is summed over those at one end.", "The polarisations' onsets lie close together: their spread, from where one reaches 1 per μm to where all do, is 0.01 eV.", "Up to 11 eV, the mean ε₂, smoothed by 0.1 eV, has 5 peaks, of which the lowest in energy and the most prominent are 4.4 at 4.5 eV, 4.6 at 5.8 eV, 2.1 at 7.2 eV and 1.4 at 7.8 eV.", "The remaining notes are on the crystal's structure and ground state.", "Its volume ends 9% smaller and its cell's a ends 6% shorter than in the measured structure from which it began. The calculation leaves out thermal and zero-point expansion."]}, "run_times": {"this_property": ["HSE06 single point with band energies (68 atoms, 18 k-points, bands at 6 k-points): 1.8 min on 16 vCPUs (Intel Xeon).", "r²SCAN+rVV10 single point with independent-particle optics (68 atoms, 36 k-points, 18-point k-mesh for the optics, 239 bands, k·p interpolation between the k-points): 30 s on 16 vCPUs (AMD EPYC).", "r²SCAN+rVV10 single point with independent-particle optics (68 atoms, 36 k-points, 1 k-point for the optics, 96 empty bands): 24 s on 16 vCPUs (AMD EPYC).", "Together these used 44 vCPU-minutes."]}}